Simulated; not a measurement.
{"formula": "NaTlO2", "space_group": "R-3m", "property": "phonon spectrum", "method": {"name": "harmonic phonons by finite displacements in r²SCAN", "program": "The DFT code for the forces and phonopy 4.13 for the interpolation, with our own scripts for the force constants and sums", "known_error": "In our tests of r²SCAN on insulators without moments, the highest optical frequency at Γ, without any longitudinal shift, was typically 1.3% from the measured one (91 crystals) and the entropy at 298 K 1.2% (62), with nine in ten within about 6 and 4%, but one soft polar mode was 30% too low."}, "notes": ["The force constants are from frozen waves at 8 distinct wavevectors, on a superlattice that is at least 13 Å across.", "The LO–TO splitting is from Born charges and ε∞ found by perturbation theory with r²SCAN.", "The optical frequencies at Γ are without the shift of the longitudinal modes.", "The sums over the modes are given whether or not the crystal survives to each temperature, and leave out anharmonicity and thermal expansion.", "An instability between the calculated wavevectors could be missed, as could a weak one to a uniform strain.", "The Debye temperature is that of a Debye spectrum with the same mean frequency, and can lie far from the usual one, which rests on the sound waves.", "The dispersion's lines are in the reciprocal axes of the conventional cell, and run from Γ up to the wave that doubles the primitive cell. A point with * is interpolated, which is least sure for the lowest branches, and can make a real mode imaginary. At ζ = 0 the longitudinal modes have their shift for that direction.", "Wavevectors q are in the reciprocal axes of the conventional cell.", "The vibrations are calculated without spin–orbit coupling, which can shift them with such heavy atoms."], "values": {"has_imaginary_modes": false, "highest_frequency_cm-1": 468, "optical_frequencies_at_gamma_cm-1": [138, 138, 223, 223, 231, 269, 269, 339, 436], "highest_longitudinal_frequency_at_gamma_cm-1": 468, "frequencies_at_zone_boundary_cm-1": {"q = (0, 0, 3/2)": [46, 46, 80, 122, 122, 228, 228, 246, 269, 269, 449, 450], "q = (0, 1/2, 1)": [71, 90, 146, 156, 212, 217, 232, 302, 337, 342, 410, 450], "q = (1/2, 0, 1/2)": [84, 90, 153, 164, 206, 215, 234, 329, 343, 355, 401, 442]}, "dispersion_cm-1": {"(ζ, 0, 0)": {"ζ = 0": [0, 0, 0, 138, 138, 223, 223, 231, 269, 339, 436, 468], "ζ = 3/8*": [76, 84, 150, 152, 207, 210, 232, 316, 323, 370, 398, 452], "ζ = 3/4": [65, 71, 113, 146, 179, 219, 221, 307, 309, 365, 417, 444], "ζ = 9/8*": [49, 60, 78, 128, 149, 225, 230, 255, 284, 319, 436, 452], "ζ = 3/2": [71, 90, 146, 156, 212, 217, 232, 302, 337, 342, 410, 450]}, "(ζ, ζ, 0)": {"ζ = 0": [0, 0, 0, 138, 138, 223, 223, 231, 269, 339, 436, 468], "ζ = 1/6*": [61, 83, 125, 155, 182, 215, 273, 282, 313, 364, 406, 455], "ζ = 1/4": [77, 112, 143, 175, 203, 207, 279, 322, 336, 386, 386, 438], "ζ = 1/3*": [77, 130, 133, 197, 198, 208, 296, 309, 350, 389, 395, 425], "ζ = 1/2": [71, 90, 146, 156, 212, 217, 232, 302, 337, 342, 410, 450]}, "(0, 0, ζ)": {"ζ = 0": [0, 0, 0, 138, 138, 223, 223, 264, 269, 269, 436, 453], "ζ = 3/8*": [17, 17, 30, 135, 135, 224, 224, 261, 269, 269, 438, 453], "ζ = 3/4*": [32, 32, 56, 129, 129, 226, 226, 255, 269, 269, 442, 452], "ζ = 9/8*": [42, 42, 74, 124, 124, 228, 228, 249, 269, 269, 446, 451], "ζ = 3/2": [46, 46, 80, 122, 122, 228, 228, 246, 269, 269, 449, 450]}}, "density_of_states": {"bin_width_cm-1": 25, "percent_of_modes": [0, 1, 7, 7, 4, 8, 6, 3, 13, 5, 3, 5, 8, 6, 4, 3, 5, 7, 3]}, "mean_frequency_cm-1": 244, "mean_frequency_by_element_cm-1": {"Na": 190, "Tl": 112, "O": 338}, "debye_temperature_of_the_mean_frequency_K": 469, "widest_gap_cm-1": 0, "zero_point_energy_meV_per_atom": 45.5, "vibrational_free_energy_meV_per_atom": {"50 K": 45, "100 K": 43, "200 K": 29, "298 K": 6, "600 K": -104, "1000 K": -309}, "vibrational_entropy_J_per_K_mol_atoms": {"50 K": 2.3, "100 K": 7.7, "200 K": 18.2, "298 K": 26.4, "600 K": 42.6, "1000 K": 55.1}, "isochoric_heat_capacity_J_per_K_mol_atoms": {"50 K": 4.6, "100 K": 11.3, "200 K": 18.9, "298 K": 21.8, "600 K": 24.1, "1000 K": 24.6}, "isochoric_specific_heat_at_298_K_J_per_g_K": 0.336, "mean_on_site_force_constant_N_per_m": {"Na": 51, "Tl": 208, "O": 114}, "rms_displacement_along_one_axis_at_298_K_Å": {"Na": 0.109, "Tl": 0.076, "O": 0.089}, "rms_displacement_along_one_axis_at_0_K_Å": {"Na": 0.064, "Tl": 0.031, "O": 0.059}, "rms_displacement_by_axis_at_298_K_Å": {"Na": {"c": 0.1, "perpendicular to c": 0.113}, "Tl": {"c": 0.09, "perpendicular to c": 0.067}, "O": {"c": 0.09, "perpendicular to c": 0.089}}}, "structure": {"cell": {"a": 3.366, "c": 16.42}, "sites": [["Na", "3a", 0, 0, 0], ["Tl", "3b", 0, 0, 0.5], ["O", "6c", 0, 0, 0.242]], "relaxed_in": "r²SCAN", "starting_structure": "a calculated one from the Materials Project"}, "ground_state": {"method": "r²SCAN", "program": "dft", "energy_above_hull_meV_per_atom": 0, "magnetic_order": "none"}, "notes_on_the_results": {"notes": ["The zone's boundary is listed only where a wave doubles the cell. The softest mode there has 91% of its kinetic energy on Tl, and moves the atoms mostly perpendicular to c. Tl moves furthest.", "The spectrum has no gap wider than 6 cm⁻¹.", "The remaining notes are on the crystal's structure and ground state.", "At its size, the gap in r²SCAN is typically 20 to 40% too narrow, by our tests, and can be under half the real one."]}, "run_times": {"this_property": ["r²SCAN single point, 19 runs: from 9 s (4 atoms, 512 k-points) to 29 s (8 atoms, 256 k-points) on 4 vCPUs (AMD EPYC), summing to 5.3 min.", "r²SCAN single point, 15 runs (16 atoms, 128 k-points): 9 to 16 s each on 16 vCPUs (AMD EPYC), summing to 3.0 min.", "r²SCAN DFPT permittivity and Born charges with their ground state (4 atoms, 500 k-points, further k-points of its own for the field's response): 37 s on 4 vCPUs (AMD EPYC).", "phonopy, phonon spectrum and thermal properties from given force constants (4 atoms): 3 s on 4 vCPUs (AMD EPYC).", "phonopy, phonon density of states from given force constants (4 atoms): 2 s on 4 vCPUs (AMD EPYC).", "phonopy, phonon dispersion from given force constants (4 atoms): 2 s on 4 vCPUs (AMD EPYC).", "Together these used 72 vCPU-minutes."]}}